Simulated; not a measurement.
{"formula": "ZnMn4O8", "space_group": "R-3m", "property": "lattice thermal conductivity", "of": {"temperature_K": 300}, "method": {"name": "the phonons' Boltzmann equation with three-phonon, four-phonon and isotope scattering but none by spins, and wave-like tunnelling between branches, on forces from r²SCAN+U", "program": "The DFT code, phono3py 4.13 and FourPhonon 1.3, with our own scripts for the force constants", "known_error": "Our test against measurement left out runs that failed such a check."}, "notes": ["The crystal is taken as perfectly ordered, and any mixing of its elements on one kind of site, as in a solid solution, would usually lower the conductivity, and greatly if their masses differ widely.", "The forces are those of the antiferromagnetic state that was calculated, at 0 K. Heat that the spins carry is left out, and so is their scattering of phonons. That scattering would lower the lattice's part, above all where the spins are disordered. In our test at 300 K, MnF₂, MnO and MnTe, and NiO and Fe₂O₃ with a U, came out at 0.7 to 1.4 times their measured conductivities, but Cr₂O₃ at 3.4 times.", "An element's sites are numbered in the order in which the structure lists them.", "Wavevectors q are in the reciprocal axes of the conventional cell.", "The remaining notes are on the crystal's structure and ground state.", "In our tests on oxides, the gap in r²SCAN with a U missed measured ones by 0.5 eV on average, and was about as often too wide as too narrow.", "r²SCAN+U can choose the wrong magnetic order, or give one to a crystal that really has none."], "caution": "Some of these results are doubtful; see the notes after them.", "structure": {"cell": {"a": 5.863, "c": 14.855}, "sites": [["Zn", "3a", 0, 0, 0], ["Mn", "3b", 0, 0, 0.5], ["Mn", "9d", 0.5, 0, 0.5], ["O", "6c", 0, 0, 0.2316], ["O", "18h", 0.1503, 0.8497, 0.098]], "relaxed_in": "r²SCAN+U (U = 1.7 eV on Mn)", "starting_structure": "a calculated one from the Alexandria database"}, "values": {"conductivity_W_per_m_K": null}, "ground_state": {"method": "r²SCAN+U", "program": "dft", "energy_above_hull_meV_per_atom": 102, "magnetic_order": "antiferromagnetic", "kind_of_order_is_decided_in_this_method": false}, "notes_on_the_results": {"notes": ["The conductivity isn't settled, since the fitted force constants miss the harmonic forces by 6.0%, where the limit is 5%. That is a failure of the fit, which in a magnet or a metal can come of the electrons changing their state as the atoms move.", "The fitted force constants miss the cubic forces by 28.1%, where the limit is 25%. That is a failure of the fit, which in a magnet or a metal can come of the electrons changing their state as the atoms move. The solution itself came to 5.29 W/(m K), as a mean over directions. That and the figures below may be far off, and count as no values. The force constants were fitted to the forces in 46 randomly displaced supercells, without the long-range forces of Born charges, for which the crystal's gap in r²SCAN+U is too narrow.", "By direction, the solution came to 6.56 W/(m K) in the plane of a and b, and 2.75 along c.", "The heat capacity is 2.73 MJ/(m³ K). In displacements as large as classical thermal motion's, the cubic forces are 17% of the harmonic ones. The strongest bonds set that figure, which says little of a loosely held atom. Over all the modes, most of which carry little heat, the phonons' widths are on average 2.8% of their frequencies. Four-phonon collisions make 5% of the scattering of those that carry the heat.", "Half of the heat is carried by phonons below 80 cm⁻¹, and nine tenths below 288, in a spectrum that reaches 633. Half is carried by free paths of over 12 nm, in modes that hold 2.0% of the heat capacity. Half is carried by phonons that are faster than 3.4 km/s, and half by those that live longer than 3.8 ps. These medians follow whichever modes still carry the heat, so more scattering can raise them. Those figures are of the mean over directions. In the worst one, half of the heat is carried by modes that hold 0.36% of the heat capacity, and the carriers' velocities have a median component that way of 2.1 km/s, and their lifetimes a median of 7.8 ps. In the best, those are 1.2%, 2.7 km/s and 3.1 ps.", "By frequency, in steps of 50 cm⁻¹ from zero, the shares of the heat are 21, 36, 14, 13, 4, 3, 3, 1 and 2%, with 4% above 450. By branch, counted from the lowest at each wavevector, the first 6 carry 18, 26, 20, 4, 4 and 9%, and the other 33 together 20%.", "These are the 8 modes with the largest shares of the heat on this mesh of 729 wavevectors, each with its number of equivalent wavevectors, its frequency, speed and lifetime, and their joint share: branch 3 at q = (1/9, 0, 0), ×6, 53 cm⁻¹, 6.8 km/s, 12 ps, 4.9%; branch 2 at q = (1/9, 0, 0), ×6, 32 cm⁻¹, 4.3 km/s, 31 ps, 4.7%; branch 3 at q = (0, 1/9, 1/3), ×6, 61 cm⁻¹, 6.4 km/s, 8.9 ps, 2.7%; branch 3 at q = (1/9, 0, 1/3), ×6, 61 cm⁻¹, 6.3 km/s, 8.9 ps, 2.6%; branch 1 at q = (0, 1/9, 1/3), ×6, 37 cm⁻¹, 3.9 km/s, 19 ps, 2.2%; branch 3 at q = (0, 0, 1/3), ×2, 40 cm⁻¹, 5.2 km/s, 22 ps, 1.9%; branch 1 at q = (1/9, 0, 1/3), ×6, 37 cm⁻¹, 3.8 km/s, 16 ps, 1.8%; branch 2 at q = (1/9, 0, 1/3), ×6, 38 cm⁻¹, 3.5 km/s, 19 ps, 1.8%. The modes nearest Γ also stand for the longer waves that the mesh misses, so their shares, and those of the lowest frequencies, depend on the mesh.", "It would be 5% higher without four-phonon scattering, the same with one isotope of each element, and 1% lower by relaxation times, which treat every collision as resisting the flow. Tunnelling between modes gives 8% of it, or 0.44 W/(m K), which is left out of the shares of the heat above. Our own correction for the longest sound waves, which phono3py's mesh samples poorly, gives 10% of the conductivity. In grains of 100 nm, whose walls scatter every phonon, it is 4.28 W/(m K), or 81% as much. That includes 0.44 W/(m K) of tunnelling, which was calculated again with the walls' scattering added to the modes' widths. Of the heat in those grains, tunnelling aside, half is carried below 103 cm⁻¹ and nine tenths below 320, and the lowest three branches carry 56%. With tunnelling, the conductivity within such a grain is 5.40 W/(m K) along a, 5.40 along b and 2.04 along c. Tunnelling isn't calculated again for the mean values without four-phonon scattering and with one isotope of each element, but is held at 0.44 W/(m K).", "By the fitted force constants, the lowest optical mode at Γ is 109 cm⁻¹, moving the atoms mostly along c, with 95% of its kinetic energy on Mn (82% on Mn1 and 12% on Mn2); and the lowest mode of the waves that double the cell, at q = (0, 1/2, 1), is 42 cm⁻¹, with 52% of its kinetic energy on Mn (45% on Mn1), 35% on Zn and 13% on O (12% on O2). A mode can be low because its atoms are heavy, so these shares needn't show which atom is held most loosely.", "A separate calculation of its harmonic spectrum, by frozen waves, found no imaginary mode at its own wavevectors.", "The remaining notes are on the crystal's structure and ground state.", "Learned potentials relaxed some other structures of this formula and put them higher, and DFT didn't calculate them, so one may still be lower.", "The magnetic order is undecided, since the lowest states are too close to rank with confidence.", "The gap depends on the order: in r²SCAN+U and on the same k-points, another state, with a net moment of 4.0 μB per formula unit, has no gap."]}, "run_times": {"this_property": ["Drawing of randomly displaced supercells: 2 s on 4 vCPUs (AMD EPYC).", "r²SCAN+U single point, 50 runs (spin-polarised): from 83 s (78 atoms, 3×3×3 k-mesh) to 27 min (130 atoms, 48 k-points) on 16 vCPUs, summing to 4.8 h.", "phono3py and FourPhonon, phonon Boltzmann transport with three-phonon scattering and randomly sampled four-phonon processes, after a fit of force constants to given forces (13 atoms, 729 three-phonon q-points): 4.8 min on 16 vCPUs (Intel Xeon).", "Together these used 79 vCPU-hours."]}}